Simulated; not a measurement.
{"formula": "Sr2Mg4Sn3Bi", "space_group": "P-4m2", "property": "Bader charges", "method": {"name": "r²SCAN, with Bader's analysis of the density", "program": "our DFT code", "known_error": "In our tests on over 100 crystals, our DFT code's and VASP's mean charges of an element differed by 0.01 e in the median, and by about 0.3 e at most, in perchlorates, where our DFT code's match a calculation with all the electrons."}, "notes": ["Sites are numbered by element in the order of the structure's list, and are given only where an element's atoms differ by 0.05 e or more.", "A Bader charge is not an oxidation state: in a salt it's usually smaller, and in an alloy it also counts how the atoms share the space.", "Our own script averages the atoms' charges, and gives any maximum of the density on a bond between two like atoms of a non-metal or metalloid to those atoms.", "Electrons between the atoms, as in an electride, count as an atom's unless the density has a maximum there.", "The values leave out spin–orbit coupling."], "values": {"mean_charges_e": {"Sr": 1.41, "Mg": 1.46, "Sn": -2.4, "Bi": -1.46}, "charges_of_unlike_sites_e": {"Sn1": -1.53, "Sn2": -2.83}, "mean_basin_volumes_Å3": {"Sr": 23.0, "Mg": 8.3, "Sn": 54.5, "Bi": 44.8}}, "structure": {"cell": {"a": 4.905, "c": 11.948}, "sites": [["Sr", "2g", 0, 0.5, 0.2508], ["Mg", "1a", 0, 0, 0], ["Mg", "1b", 0.5, 0.5, 0], ["Mg", "2g", 0, 0.5, 0.6349], ["Sn", "1c", 0.5, 0.5, 0.5], ["Sn", "2g", 0, 0.5, 0.8642], ["Bi", "1d", 0, 0, 0.5]], "relaxed_in": "r²SCAN", "starting_structure": "a calculated one from the Alexandria database"}, "ground_state": {"method": "r²SCAN", "program": "our DFT code", "energy_above_hull_meV_per_atom": 75, "magnetic_order": "none"}, "run_times": {"this_property": ["Our DFT code, r²SCAN single point with Bader charges (10 atoms, 294 k-points): 31 s on 4 vCPUs (AMD EPYC)."]}}